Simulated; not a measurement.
{"formula": "Ti10CuSn6", "space_group": "P-31m", "property": "Mössbauer parameters", "of": {"nucleus": "119Sn"}, "method": {"name": "r²SCAN", "program": "dft", "known_error": "In our tests its isomer shifts missed 27 measured ones by 0.12 mm/s on average, and its splittings were typically a quarter off, and too large for tin(II)."}, "notes": ["The parameters are for atoms at rest. Velocities are for the γ ray of 23.87 keV. The splitting has the sign of eQVzz, for the excited level's tabulated quadrupole moment Q of −132 mb (Stone, IAEA, INDC(NDS)-0833, 2021).", "The hyperfine field rests on the calculated magnetic order, leaves out its orbital and dipolar parts, and isn't given as a value. At Sb in Pd₂MnSb it was 15% too large (Phys. Rev. C 13, OSTI 7362589).", "The isomer shift is against CaSnO₃ or SnO₂, from the density at the nucleus by a straight line that is fitted to the measured shifts of 27 sites. How well it ranks similar crystals hasn't been tested.", "Spin–orbit coupling is left out, which can move the gradients at and beside Sn. In our tests it moved some heavy elements' by next to nothing, and Bi's in Bi₂Se₃ by over half.", "The gradients are those of the magnetic state, whose order, uneven filling of the orbitals or slight distortion can give a site a gradient or an asymmetry that the structure's symmetry forbids.", "A range runs over a site's atoms, which the magnetic state makes differ.", "The remaining notes are on the crystal's structure and ground state.", "r²SCAN can give a metal moments that are too large, or that the real one lacks, and can choose the wrong order."], "caution": "The crystal's structure or ground state is in some doubt; see the notes after the results.", "structure": {"cell": {"a": 8.109, "c": 5.539}, "sites": [["Ti", "2c", "1/3", "2/3", 0], ["Ti", "2d", "1/3", "2/3", 0.5], ["Ti", "6k", 0.2567, 0, 0.2656], ["Cu", "1a", 0, 0, 0], ["Sn", "6k", 0.3877, 0, 0.7561]], "relaxed_in": "r²SCAN", "starting_structure": "a calculated one from the Materials Project"}, "values": {"sites": {"Sn": {"isomer_shift_mm_per_s": 1.69, "quadrupole_splitting_mm_per_s": {"from": -1.03, "to": -0.88}, "Vzz_1e21_V_per_m2": {"from": 10.0, "to": 11.5}, "asymmetry": {"from": 0.63, "to": 0.8}, "contact_hyperfine_field_T": null}}}, "ground_state": {"method": "r²SCAN", "program": "dft", "energy_above_hull_meV_per_atom": 17, "magnetic_order": "antiferromagnetic", "kind_of_order_is_decided_in_this_method": false}, "notes_on_the_results": {"notes": ["At Sn the calculation gives a contact hyperfine field of size 1.0 to 4.9 T.", "By Löwdin's projections, Sn's valence shell holds 1.39 s and 3.32 p electrons, of which the p orbital along the axis of Vzz holds 1.03 electrons, and the two across it 1.15 each on average. These counts move charge from anions to cations, so they compare only between sites with like neighbours, and to about 0.03 electron. In our tests an imbalance of under 0.2 electron followed the gradient poorly. In a few test crystals an s electron was worth about +3.6 mm/s of shift, and a p electron −0.4.", "The remaining notes are on the crystal's structure and ground state.", "The magnetic order is undecided, since the lowest states are too close to rank with confidence.", "In its magnetic order, a distortion strains the crystal by up to 0.8% and shifts atoms by up to 0.08 Å, which is averaged out in the structure that is given."]}, "run_times": {"this_property": ["r²SCAN single point with electric field gradients, 2 runs (34 atoms, spin-polarised): 4.0 min (100 k-points) and 19 min (210 k-points) on 16 vCPUs.", "r²SCAN single point (34 atoms, 180 k-points, spin-polarised): 17 min on 16 vCPUs (AMD EPYC).", "Together these used 11 vCPU-hours."]}}